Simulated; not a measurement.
{"formula": "Ag2MgGeS4", "space_group": "I-4", "property": "point defect", "of": {"defect": "F on S's site"}, "method": {"name": "HSE06 supercell at one k-point, with the atoms held where r²SCAN left them after a search in PBEsol, and corrected for its size", "program": "VASP 6.6.1, with our DFT code for the band gap and the permittivities, and pydefect 0.10.1 for the correction", "known_error": "Twenty donors' levels were 0.13 eV from measured ones on average, but the eight deeper than 0.1 eV were 0.3 off and the worst 1.2."}, "notes": ["Charges from +1 to −1 were calculated, in a supercell of 48 atoms whose images lie 10.6 Å apart. There, at one mean-value k-point, away from Γ, VASP relaxed eleven defect structures with PBEsol, and then, with r²SCAN, the best at each charge that the defect held. A relaxation stops, often at its first step in the second functional, once it is predicted to gain under 4 meV more in the first or 8 meV in the second, and that gain is counted. One that runs out of steps may have up to 50 meV left. The size correction (after Kumagai and Oba) uses a static permittivity of 7.9 to 8.3 by axis.", "Only the nearest neighbours are listed, so longer bonds may be left out.", "The remaining notes are on the crystal's structure and ground state.", "r²SCAN puts Cu's and Ag's filled d levels too high, so such a compound's gap is typically 0.6 to 1.1 eV too narrow, and can close."], "caution": "Some of these results are doubtful; see the notes after them.", "structure": {"cell": {"a": 5.754, "c": 10.812}, "sites": [["Ag", "2a", 0, 0, 0], ["Ag", "2c", 0, 0.5, 0.25], ["Mg", "2b", 0, 0, 0.5], ["Ge", "2d", 0, 0.5, 0.75], ["S", "8g", 0.217, 0.2689, 0.6314]], "relaxed_in": "r²SCAN", "starting_structure": "a calculated one, made by putting other elements into a structure from the Materials Project or the Crystallography Open Database and relaxing it with the learned potential PET-OMat"}, "values": {"host_band_gap_eV": 2.43, "stable_charges": [1, -1], "transition_levels": [{"charges": "+1/-1", "above_valence_band_eV": 1.67, "below_conduction_band_eV": 0.76}]}, "ground_state": {"method": "r²SCAN", "program": "our DFT code", "energy_above_hull_meV_per_atom": 3, "magnetic_order": "none"}, "notes_on_the_results": {"notes": ["VASP then ran HSE06 on four of the defect's structures and on the perfect cell, with the atoms held. Those are the states that were stable in r²SCAN or might become so, and the hybrid hasn't tested any other charge. The valence-band top is the perfect cell's highest level, moved by r²SCAN's step from its k-point to the true top, and the gap of 2.4 eV is HSE06's by our DFT code.", "As the Fermi level rises through the gap, the defect's charge goes from +1 to −1. (+1/−1) lies 1.67 eV above the valence-band top and 0.76 eV below the conduction-band bottom. It takes more than one electron at once (negative U), and there the charge 0 lies 0.25 eV higher.", "Counting from the valence-band top, the study from r²SCAN's energies, in the same gap, has (+1/−1) at 1.56 eV.", "At a charge of +1, it has 1 Ge at 1.92 Å and 1 Mg at 1.98 Å, where S had 1 Ge at 2.23 Å, 1 Mg at 2.44 Å and 2 Ag at 2.54 to 2.59 Å (of which 2 Ag are now 3.70 to 3.92 Å away), and lies 0.8 Å off the site, and 2 Ag atoms have moved 0.7 Å away from the defect's site. At a charge of −1, it has 1 Mg at 1.83 Å and 2 Ag at 2.52 to 2.56 Å, where S had 1 Ge at 2.23 Å, 1 Mg at 2.44 Å and 2 Ag at 2.54 to 2.59 Å (of which 1 Ge is now 2.95 Å away), and lies 1.1 Å off the site.", "HSE06 often makes so wide a gap too narrow, by a few tenths of an eV or, in the widest, by over 2 eV, so levels may lie further from one edge or both than is given, and one just inside the true gap may be missed."]}, "run_times": {"this_property": ["Our DFT code, r²SCAN single point (8 atoms, 4×4×4 k-mesh): 7 s on 4 vCPUs (AMD EPYC).", "Our DFT code, HSE06 single point with band energies (8 atoms, 4×4×4 k-mesh, bands at 1 k-point): 36 s on 16 vCPUs (AMD EPYC).", "Our DFT code, r²SCAN single point with band energies (8 atoms, 5×5×5 k-mesh, bands at 4 k-points): 7 s on 4 vCPUs (AMD EPYC).", "Our DFT code, r²SCAN DFPT Γ-point phonons, permittivity and Born charges with their ground state (8 atoms, 75 k-points, further k-points of its own for the field's response): 33 s on 16 vCPUs (AMD EPYC).", "pydefect, finite-size charge corrections, 15 runs: 2 to 3 s each on 4 vCPUs, summing to 32 s.", "Its runs, timed or not, include those on the perfect crystal, and the semilocal search for the defect's structures."]}}